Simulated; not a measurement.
{"formula": "Hf3Ru3GeAs2", "space_group": "P-62m", "property": "orbital make-up of the electronic states", "method": {"name": "r²SCAN, with Löwdin's projections of the states", "program": "our DFT code", "known_error": "In our tests on 61 crystals, our DFT code and VASP agreed within 0.05 eV on a centre and 1 point on a share nine times in ten, but another choice of orbitals often changes a share by 10 to 60% of itself, and typically moves a centre by 0.1 eV, or by 0.3 for an early metal's d and 0.7 for a metal's p."}, "notes": ["Our DFT code projects the states on free atoms' orbitals, made orthogonal by Löwdin's method, and our own script averages over energy, so counts and shares are approximate.", "A shell's centre is the mean energy of the middle 80% of its filled states, over all its element's atoms, and its marks are the means around their 10% and 90% points. Its count includes its share of the bonds, so a formally empty shell has one too.", "Energies are from the Fermi level, and states are counted down to −12 eV, or −17 for Hf 5d, Ge 4s, Ge 4p, As 4s and As 4p. A shell may have gaps between its marks, so its centre is a mean and needn't be a level. Weight in a distant band can pull a mark far out, and the centre too.", "Densities of states are of both spins, and are converged to about 5%, except beside narrow peaks and in dips. Those at the Fermi level are averaged over about 0.1 eV, so beside a steep edge they take in its tail.", "The rest of the states lies in shells that aren't named, such as most elements' outer s, or in no orbital, as between the atoms. Most metals' empty p shells aren't projected on, so their neighbours' counts and shares take in part of that weight.", "These states are calculated without spin–orbit coupling, which would split Hf 5d."], "values": {"filled_shells": {"Hf 5d": {"electrons_per_atom": 3.1, "centre_eV": -3.34, "lower_mark_eV": -8.3, "upper_mark_eV": -0.8}, "Ru 4d": {"electrons_per_atom": 7.4, "centre_eV": -2.85, "lower_mark_eV": -5.5, "upper_mark_eV": -1.1}, "Ge 4s": {"electrons_per_atom": 1.3, "centre_eV": -10.29, "lower_mark_eV": -10.7, "upper_mark_eV": -6.0}, "Ge 4p": {"electrons_per_atom": 2.9, "centre_eV": -4.39, "lower_mark_eV": -6.4, "upper_mark_eV": -1.5}, "As 4s": {"electrons_per_atom": 1.4, "centre_eV": -12.99, "lower_mark_eV": -13.6, "upper_mark_eV": -10.1}, "As 4p": {"electrons_per_atom": 3.6, "centre_eV": -5.2, "lower_mark_eV": -6.9, "upper_mark_eV": -2.4}}, "states_at_the_fermi_level_per_eV_per_atom": 0.45, "mean_states_per_eV_per_atom_in_ranges_from_the_fermi_level": {"−1.5 to 0 eV": 0.48, "−0.3 to 0 eV": 0.33, "0 to 0.3 eV": 0.56, "0 to 1.5 eV": 0.59}, "shares_at_the_fermi_level_percent": {"Hf 5d": 43, "Ru 4d": 42, "Ge 4p": 5, "As 4p": 4, "As 4s": 1, "the rest": 6}, "states_at_the_fermi_level_per_eV_per_atom_of_its_element": {"Hf 5d": 0.57, "Ru 4d": 0.56, "Ge 4s": 0.009, "Ge 4p": 0.21, "As 4s": 0.016, "As 4p": 0.073}}, "structure": {"cell": {"a": 6.571, "c": 3.874}, "sites": [["Hf", "3f", 0.4214, 0, 0], ["Ru", "3g", 0.7544, 0, 0.5], ["Ge", "1a", 0, 0, 0], ["As", "2d", "1/3", "2/3", 0.5]], "relaxed_in": "r²SCAN", "starting_structure": "a calculated one, made by putting other elements into a structure from the Materials Project or the Crystallography Open Database and relaxing it with the learned potential PET-OMat"}, "ground_state": {"method": "r²SCAN", "program": "our DFT code", "energy_above_hull_meV_per_atom": 0, "magnetic_order": "none"}, "notes_on_the_results": {"notes": ["Within 1.5 eV of the Fermi level the density of states, per eV and atom and averaged over about 0.1 eV, is highest (1.18) at the lower end of that range. Within 1.5 eV of the Fermi level it is lowest (0.30) at −0.25 eV."]}, "run_times": {"this_property": ["Our DFT code, r²SCAN single point with density of states (9 atoms, 324 k-points, 2,448-point k-mesh for the density of states): 27 s on 16 vCPUs (AMD EPYC)."]}}